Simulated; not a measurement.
{"formula": "Al2WO6", "space_group": "P-31m", "property": "relaxed structure and formation energy", "method": {"name": "r²SCAN", "program": "dft", "known_error": "On oxides and halides in our tests, it missed measured formation enthalpies by 0.07 eV per atom and volumes by 1% on average. Its competing phases and elements may have used any of our builds. Put on one zero, their energies agreed within 0.13 meV per atom in nine of ten, but about one magnetic run in fifty ended in another state."}, "notes": ["A learned potential took the relaxation's first steps, and DFT finished it. No distortion of lower symmetry was looked for, except any that an order of spins or orbitals brings, so the crystal may be unstable against one.", "The values with spin–orbit coupling rest on a further run, with no atom moved. All the others leave it out.", "The hull is built from a list of measured and predicted phases of these elements, in the same method. Most of those were relaxed by a learned potential and then loosely by DFT, which in a few left the potential's cell as it was.", "In our tests the cohesive energies of 22 transition metals missed by 0.4 eV per atom on average, and a compound carries its elements' errors in proportion.", "The formation energy is relative to fcc Al, bcc W and O₂ molecules.", "The gap in r²SCAN is typically 20 to 30% too narrow, by our tests."], "values": {"formation_energy_eV_per_atom": -2.831, "energy_above_hull_meV_per_atom": 35, "cohesive_energy_eV_per_atom": 6.41, "band_gap_eV": 2.82, "gap_is_direct": false, "least_direct_gap_eV": 3.26, "density_g_per_cm3": 6.62, "volume_Å3_per_atom": 9.3, "magnetic_order": "none", "formation_energy_with_spin_orbit_eV_per_atom": -2.825, "band_gap_with_spin_orbit_eV": 2.73, "least_direct_gap_with_spin_orbit_eV": 3.19, "dimensions_of_bonding": 3, "is_polar": false, "nearest_neighbours_Å": {"Al–O": 1.89, "W–O": 1.93}, "neighbours": {"Al": "6 O at 1.89 Å [AlO₆ octahedron, angles 86 to 93°]", "W": "6 O at 1.93 Å [WO₆ octahedron]", "O": "2 Al at 1.89 Å and 1 W at 1.93 Å"}, "shortest_distances_of_other_pairs_Å": {"Al–Al": 2.75, "Al–W": 3.48}, "lowest_mixture_of_other_formulas": [{"formula": "Al2O3", "space_group": "R-3c", "share_of_atoms": 0.556, "formation_energy_eV_per_atom": -3.308, "structure_is_from": "the Materials Project"}, {"formula": "WO3", "space_group": "Pbcn", "share_of_atoms": 0.444, "formation_energy_eV_per_atom": -2.313, "structure_is_from": "the Materials Project"}], "energy_above_that_mixture_meV_per_atom": 35}, "structure": {"cell": {"a": 4.755, "c": 4.274}, "sites": [["Al", "2c", "1/3", "2/3", 0], ["W", "1b", 0, 0, 0.5], ["O", "6k", 0.331, 0, 0.2405]], "relaxed_in": "r²SCAN", "before_relaxation": {"source": "a calculated one, made by putting other elements into a structure from the Materials Project or the Crystallography Open Database and relaxing it with the learned potential PET-OMat", "space_group": "P-31m", "cell": {"a": 4.805, "c": 4.349}, "sites": [["Al", "2c", "1/3", "2/3", 0], ["W", "1b", 0, 0, 0.5], ["O", "6k", 0.3326, 0, 0.2391]]}}, "notes_on_the_results": {"notes": ["Through its 6 O, Al shares edges with 3 Al, and corners with 6 W. Through its 6 O, W shares corners with 12 Al.", "Another structure of this formula, one from Alexandria in space group P4_2/mnm, lies 22 meV per atom below the crystal. That structure has a formation energy of −2.853 eV per atom and 9.6 Å³ per atom, and is listed with 18 atoms in its primitive cell. On its own mesh of k-points, that structure's gap is 2.0 eV in r²SCAN.", "No moments survive from a start with parallel spins.", "The band gap is indirect, from Γ to a point near k = (0.58, −0.15, 0.35). The least direct gap lies at M. Here k is in the reciprocal axes of the conventional cell."]}, "run_times": {"relaxation_and_ground_state": ["The learned potential PET-MAD, first guess at the structure, which DFT may not use (9 atoms): 19 s on 4 vCPUs (Intel Xeon).", "r²SCAN single point, 3 runs (9 atoms): from 4 s (80 k-points) to 8 s (576 k-points) on 4 vCPUs, summing to 17 s.", "r²SCAN relaxation (9 atoms, 150 k-points, 6 steps): 6 s on 4 vCPUs (AMD EPYC 9R45).", "r²SCAN single point with band energies, 3 runs (9 atoms, 150 k-points): from 4 s (bands at 21 k-points) to 5 s (bands at 12 k-points) on 4 vCPUs (AMD EPYC), summing to 14 s.", "r²SCAN+SOC single point with band energies (9 atoms, 80 k-points, bands at 9 k-points): 7 s on 4 vCPUs (AMD EPYC).", "Together these used 4.2 vCPU-minutes."]}}